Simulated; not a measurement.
{"formula": "ZnMo8O10", "space_group": "I4_1", "property": "magnetic ground state among collinear orders", "method": {"name": "r²SCAN+U (U = 2.7 eV on Mo)", "program": "our DFT code", "known_error": "On oxides and halides with a U in our tests, it told rightly whether a magnet has a net moment or is an antiferromagnet in 158 of 184, missed measured ordered moments by 0.3 μB on average, and gave an order to 10 of 11 that really have none. Its competing phases and elements may have used any of our builds. Put on one zero, their energies agreed within 0.13 meV per atom in nine of ten, but about one magnetic run in fifty ended in another state."}, "notes": ["The moments are spins alone, and a site's is that within a sphere whose radius is about 0.4 of its atom's shortest bond. That holds only a third to three quarters of a 4d or 5d ion's spin.", "A label such as Mo4 counts that element's sites, in the structure's order.", "In r²SCAN+U, our DFT code puts Mo₂O₃, of which our lists have no measured sample, 0.2 eV per Mo below a mixture of Mo and MoO₂, with the metal at its fitted energy. VASP, whose U acts on other orbitals, puts it 0.1 eV above. So the energy of a reaction in which trivalent Mo changes its valence is unsure by a few tenths of an eV per Mo, which can bear on the energy above the hull.", "The gap in r²SCAN+U may be too narrow, but a U on Mo or W can also open a gap in a crystal that is really a metal.", "With a U, an order of the d orbitals can distort a crystal far more than it really does."], "caution": "Some of these results are doubtful; see the notes after them.", "structure": {"cell": {"a": 6.172, "c": 24.722}, "sites": [["Zn", "4a", 0, 0, 0], ["Mo", "8b", 0.0007, 0.2418, 0.7011], ["Mo", "8b", 0.0014, 0.7441, 0.5466], ["Mo", "8b", 0.0043, 0.2513, 0.3783], ["Mo", "8b", 0.0069, 0.7519, 0.8729], ["O", "8b", 0.0002, 0.77, 0.4625], ["O", "8b", 0.0012, 0.7423, 0.9561], ["O", "8b", 0.0011, 0.7499, 0.1272], ["O", "8b", 0.0032, 0.7614, 0.2941], ["O", "8b", 0.0054, 0.2734, 0.7882]], "relaxed_in": "r²SCAN+U (U = 2.7 eV on Mo)", "starting_structure": "a calculated one from the Open Quantum Materials Database"}, "values": {"magnetic_order": "antiferromagnetic", "kind_of_order_is_decided_in_this_method": false, "net_moment_μB_per_formula_unit": 0.0, "site_moments_μB": {"Mo4": [1.47, -1.47], "Mo2": [1.37, -1.37], "Mo1": [0.7, -0.7], "Mo3": [1.51, -1.51]}, "list_of_orders": [{"order": "the ground state's order (spins opposed in half of the Mo1–Mo3 pairs at 2.86 Å, all of the Mo1–Mo2 pairs at 3.86 Å, all of the Mo2–Mo3 pairs at 4.20 Å, all of the Mo1–Mo4 pairs at 4.23 Å and none of the bridged Mo3–Mo4 pairs at 4.35 Å)", "energy_meV_per_magnetic_atom": -379}, {"order": "spins opposed in half of the Mo1–Mo3 pairs at 2.86 Å, half of the Mo1–Mo2 pairs at 3.86 Å, all of the Mo2–Mo3 pairs at 4.20 Å, half of the Mo1–Mo4 pairs at 4.23 Å and none of the bridged Mo3–Mo4 pairs at 4.35 Å", "energy_meV_per_magnetic_atom": -372}, {"order": "spins opposed in half of the Mo1–Mo3 pairs at 2.86 Å, all of the Mo1–Mo2 pairs at 3.86 Å, none of the Mo2–Mo3 pairs at 4.20 Å, all of the Mo1–Mo4 pairs at 4.23 Å and none of the bridged Mo3–Mo4 pairs at 4.35 Å", "energy_meV_per_magnetic_atom": -368}, {"order": "spins opposed in all of the Mo1–Mo3 pairs at 2.86 Å, all of the Mo1–Mo2 pairs at 3.86 Å, all of the Mo2–Mo3 pairs at 4.20 Å, all of the Mo1–Mo4 pairs at 4.23 Å and all of the bridged Mo3–Mo4 pairs at 4.35 Å", "energy_meV_per_magnetic_atom": -277}, {"order": "parallel spins (0.6 to 1.2 μB on only 3/4 of the Mo)", "energy_meV_per_magnetic_atom": 0}]}, "ground_state": {"method": "r²SCAN+U", "program": "our DFT code", "energy_above_hull_meV_per_atom": 292}, "notes_on_the_results": {"notes": ["A like structure relaxes to a lower minimum, which may have another magnetic order, so the kind of order isn't decided.", "By their coarse meshes of k-points, the list's energies can be several meV off.", "The crystal's structure is within 0.1 Å of space group I4_1md.", "The crystal's relaxation began in space group I4_1md with 38 atoms in the primitive cell, and didn't keep that symmetry.", "Another structure of this formula, one from the Materials Project in space group Fddd, which starts out like the crystal and relaxes to a lower minimum that is 4% larger in volume, lies 12 meV per atom below the crystal.", "The lowest calculated mixture of competing phases rests on the fitted energy of Mo, with which that metal's compounds are usually off by 0.1 eV for each of its atoms, and seldom by over 0.3. Alloys and other metal-rich compounds of Mo are left out in r²SCAN+U, and one of them might lower the mixture.", "Spins are parallel out to 2.85 Å, and opposed in all of the Mo1–Mo3 pairs at 2.88 Å and in all of the Mo2–Mo4 pairs at 2.88 Å. The pairs that O bridges at over 140° are Mo–O–Mo at 4.16 Å (172°) and 4.25 Å (170°), all opposed; and Mo–O–Mo at 4.30 Å (178°) and 4.40 Å (178°), all parallel.", "This is the lowest state found from 94 collinear starts. The list's distances and energies, per Mo, are from rougher runs with fewer k-points, on one structure close to the final one. With the two compared states relaxed and with the full k-points, this state lies 248 meV per Mo below the state without moments. The list leaves out further states, from −356 up. In the list, the state at 0 is a metal.", "The electrons with a U may settle in several states, and this is the lowest that a search found in this cell. The orbitals with a U have less symmetry than the starting structure, and the atoms were free to follow.", "A U works against bonds between atoms of Mo or W, and favours moments in their place. In our tests the U stretched the Mo–Mo pairs of four halides 0.6 to 0.7 Å beyond their measured lengths, which r²SCAN alone missed by 0.2 to 0.3. It stretched two other crystals' by 0.2, and left several as they were. In this crystal, atoms of Mo or W have moments, and their polyhedra share edges or faces. Not all such neighbours really bond. But if these do, their moments, their couplings and the gap may be false, and a form with shorter bonds may be more stable. An oxide may also seem much more stable than it is: of 36 with such moments, the U lowered the energy above the hull in 28, and by over 100 meV per atom in 11."]}}